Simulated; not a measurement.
{"formula": "Ti2CoRhAs2", "space_group": "Pm", "property": "refractive index and optical absorption", "method": {"name": "r²SCAN by independent particles, moved to HSE06's gap, without excitons, local fields, phonons or spin–orbit coupling", "program": "dft", "known_error": "In our tests on 54 crystals with direct gaps over 1.2 eV, it missed the refractive index measured below the gap by 3% on average, while Abbe numbers were about a quarter too high, and absorption near the edge was often only half the measured."}, "notes": ["The onsets share the error of HSE06's gap. In our tests on eight compounds of Cr, Fe, Co or Ni without moments, HSE06's gap was always wider than the measured one, by 0.5 to 2.3 eV, about as much as it lay above plain r²SCAN's.", "The remaining notes are on the crystal's structure and ground state.", "r²SCAN puts the magnetic metals Cr, Fe and Co too low in energy beside many of their compounds, so one that has been made can seem unstable, most of all where that element is among its competing phases."], "caution": "Some of these results are doubtful; see the notes after them.", "values": {"refractive_index_at_long_wavelengths": 4.06, "electronic_permittivity": 16.5, "refractive_index_at_589_nm": 5.3, "refractive_index_at_589_nm_by_polarisation": {"along b": 5.23, "along a": 5.27, "perpendicular to the ab plane": 5.41}, "birefringence_at_long_wavelengths": 0.04, "birefringence_at_589_nm": 0.17, "abbe_number": null, "onset_of_direct_absorption_at_1_per_μm_eV": 1.98, "onset_above_band_gap_eV": 0.67, "onset_of_direct_absorption_at_10_per_μm_eV": 2.32, "direct_absorption_at_589_nm_per_μm": 3.4, "efficiency_of_an_ideal_solar_cell_0.5_μm_thick_by_direct_absorption_percent": 15.3}, "structure": {"cell": {"a": 7.015, "b": 4.027, "c": 13.42, "beta": 99.64}, "sites": [["Ti", "1a", 0, 0, 0], ["Ti", "1a", 0.2406, 0, 0.7489], ["Ti", "1a", 0.4881, 0, 0.4868], ["Ti", "1a", 0.7526, 0, 0.2481], ["Ti", "1b", 0.2358, 0.5, 0.246], ["Ti", "1b", 0.48, 0.5, 0.9934], ["Ti", "1b", 0.7389, 0.5, 0.7446], ["Ti", "1b", 0.9893, 0.5, 0.4869], ["Co", "1a", 0.0566, 0, 0.1851], ["Co", "1a", 0.2997, 0, 0.9334], ["Co", "1a", 0.8048, 0, 0.4281], ["Co", "1b", 0.3011, 0.5, 0.4268], ["Rh", "1a", 0.5505, 0, 0.6794], ["Rh", "1b", 0.052, 0.5, 0.681], ["Rh", "1b", 0.555, 0.5, 0.1831], ["Rh", "1b", 0.8036, 0.5, 0.9345], ["As", "1a", 0.1178, 0, 0.3683], ["As", "1a", 0.3564, 0, 0.1178], ["As", "1a", 0.6037, 0, 0.8719], ["As", "1a", 0.8619, 0, 0.6089], ["As", "1b", 0.1236, 0.5, 0.8731], ["As", "1b", 0.3599, 0.5, 0.6081], ["As", "1b", 0.6179, 0.5, 0.3731], ["As", "1b", 0.8788, 0.5, 0.1252]], "relaxed_in": "r²SCAN", "starting_structure": "a calculated one from the Open Quantum Materials Database"}, "ground_state": {"method": "r²SCAN", "program": "dft", "energy_above_hull_meV_per_atom": 17, "magnetic_order": "none"}, "notes_on_the_results": {"notes": ["Every transition is moved up by 0.35 eV, which makes the least direct gap 1.47 eV, as in HSE06. The band gap in HSE06 is 1.31 eV, and without phonons nothing is absorbed between the two.", "The transition across r²SCAN's least direct gap, at Γ, is forbidden or nearly so: its Kane energy 2|p|²/m is under 0.01 eV. The first transition at that point whose mean Kane energy is 1 eV or more lies 1.09 eV higher.", "Direct absorption that is under 1 per μm, but can still matter in a thick piece, begins at the least direct gap of 1.47 eV.", "The polarisations' onsets lie close together: their spread, from where one reaches 1 per μm to where all do, is 0.06 eV.", "Up to 8 eV, the mean ε₂, smoothed by 0.1 eV, has peaks of 37 at 2.9 eV, 23 at 4.3 eV and 10 at 6.6 eV.", "Light of 589 nm lies above the direct gap, so the index there is the real part of a complex one, which we haven't tested and which can change fast with the wavelength. The mean index rises by 1.6892 from 656 to 486 nm, for an Abbe number of 2.6, which doesn't count, since the crystal absorbs at or near those wavelengths.", "Sunlight (AM1.5G) offers 35.5 mA/cm² above the band gap of 1.31 eV, of which a film 500 nm thick on a mirror, with no reflection at its front, absorbs 16.7 by direct transitions. With only the radiative loss of a perfect absorber with that gap, a film's efficiency would be 15.3%.", "The remaining notes are on the crystal's structure and ground state.", "At its size, the gap in r²SCAN is typically 20 to 40% too narrow, by our tests, and can be under half the real one."]}, "run_times": {"this_property": ["HSE06 single point with band energies (24 atoms, 40 k-points, bands at 4 k-points): 60 s on 32 vCPUs (AMD EPYC).", "r²SCAN single point with independent-particle optics (24 atoms, 60 k-points, 30-point k-mesh for the optics, 334 bands, k·p interpolation between the k-points): 6.0 min on 4 vCPUs (AMD EPYC).", "r²SCAN single point with independent-particle optics (24 atoms, 60 k-points, 1 k-point for the optics, 112 empty bands): 63 s on 16 vCPUs (AMD EPYC).", "Together these used 73 vCPU-minutes."]}}